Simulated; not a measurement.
{"step": "CH2CH* → CH2* + CH*", "face": "Al₃Ti(110)", "about": "Part of a network of reactions for the thermal atomic layer deposition of Al3Ti on itself. The slab was cut from the crystal at rev-vdW-DF2's lattice (a = 3.833, c = 8.610 Å), and is 8.1 Å thick, with its lowest 57% of atoms held and Al outermost. In rev-vdW-DF2 it had the lowest surface energy of 23 endings of 9 low-index faces that aren't polar, each in its smallest cell, at chemical potentials midway between those of the film's equilibria with its two neighbouring solids. In rev-vdW-DF2's tests of this slab with Cl, CO and an adatom, a finer k-mesh than the energies' moved an energy of adsorption by up to 0.03 eV (1.9%), a wider cell (where the site was the same) by 0.007 eV (0.5%), and more held layers by 0.07 eV (4.5%), where the percentages are of those energies' mean size.", "method": "Plane-wave PAW DFT in our DFT code. rev-vdW-DF2 made the structures and vibrations, from starts that learned potentials proposed, and r²SCAN+rVV10, optB88-vdW and RPBE are single points on those structures. optB88-vdW is close kin to rev-vdW-DF2, so their agreement shows little, and RPBE has no dispersion, so it binds large fragments too weakly. A star marks what is adsorbed. Each fragment is alone in its cell on a clean face, where a film that grows is crowded and rough. Energies are electronic, with no zero-point energy unless they say so. The slab is Al66Ti18, with its lowest 48 atoms held, in a cell of 1.40 nm² by 25 Å, with a dipole correction. Its k-mesh is 2×2 shifted for structures and 3×3 shifted for energies, which are extrapolated from a Gaussian smearing of 0.2 eV. Each energy had a search for lower electronic states. rev-vdW-DF2's also tested for a magnet, and the other methods have spin only where it found one. Wavenumbers are with the slab held still, so by the reduced mass the stretch of a bond to one of its atoms is too low, by up to about half where that atom is much the lighter. Reactants and products are each at their lowest found, and apart, from runs that aren't among those timed here. Atoms count as bonded within 1.22 times the sum of their covalent radii plus 0.1 Å, and hollows of different stacking aren't told apart.", "search": "The learned potential PET-MAD began 18 scans and 40 guesses with the bonds half made, and refined the lowest, which it also tried at 24 other places. Another learned potential climbed from 32 copies of the lowest tops. DFT tried 1 of the lowest paths, and a lower one may exist. Moves between sites and conformers are taken to be faster than the step. One calculator jumped between all these structures, which is the likely cause of any warning on its trajectory's energy.", "known_errors": ["Against 15 barriers of small molecules on Ru, Rh, Ir and NiAl, derived from measurements (three are those of functionals that match molecular beams, one of them RPBE), the mean absolute error was 0.41 eV (46% of the mean size) in rev-vdW-DF2, 0.50 (55%) in r²SCAN+rVV10, 0.35 (39%) in optB88-vdW and 0.16 (18%) in RPBE. On average rev-vdW-DF2 put the 7 from the gas 0.56 eV (77%) too low, the 5 splittings on the surface 0.29 eV (31%) too low and the 3 recombinations 0.28 eV (22%) too high. In rev-vdW-DF2, 29 differences between them of over 0.2 eV (0.87 on average) were 58% off, and 86% had the right sign. So rev-vdW-DF2 missed our pass mark (0.2 eV and 25%, with differences under 50% off and 85% right in sign). RPBE met it. Trends between faces are barely tested. No measured case had a halogen, a precursor or a large ligand, or was on Mo or a silicide.", "A random 162 steps were searched again on PET-MAD alone, about three times as hard and from another seed. In rev-vdW-DF2 its top was over 0.1 eV lower (about 14% of a typical barrier) in 24, and that much higher in 11. Only 10 of the lower ones were converged saddles that lead to the products, and those were at most 0.5 eV lower.", "As a test of the program alone, VASP made r²SCAN+rVV10 single points on the same structures for 1099 steps of smaller fragments without spin. Its barriers differed from our DFT code's by a mean 0.004 eV (0.6% of their mean size), and by at most 0.03."], "outcome": "The top is a saddle that was converged on DFT's forces, with a negative curvature along its mode. DFT relaxations from its two sides gave the structures before and after it. Those could stop at 0.05 eV/Å, so either may be a shelf and no true minimum.", "top_above_the_reactants_eV": {"rev-vdW-DF2": 0.91, "r²SCAN+rVV10": 0.92, "optB88-vdW": 0.88, "RPBE": 0.97, "range": "0.09 eV, 10% of their mean size (0.04 eV without RPBE)"}, "reaction_energy_eV": {"rev-vdW-DF2": -0.12, "r²SCAN+rVV10": -0.15, "optB88-vdW": -0.18, "RPBE": -0.02, "range": "0.16 eV, 136% of their mean size (0.06 eV without RPBE)", "signs": "too near zero to tell"}, "rates": {"about": "By transition-state theory, at kT/h over the highest in free energy of the top and the two sides, with no tunnelling, diffusion or count of equivalent paths. Where two fragments meet, a constant is per site, and is to be multiplied by both coverages. The adsorbate's atoms vibrate harmonically on a rigid slab, with imaginary modes and those under 50 cm⁻¹ raised to that, which understates the entropy of what is loosely bound.", "°C": [200, 300, 400], "forward": {"rev-vdW-DF2_zero_point_change_to_the_top_eV": -0.1, "rev-vdW-DF2_prefactor_over_the_top_at_300_°C_per_s": "8.2e+12", "log10_rate_constant_per_s": {"rev-vdW-DF2": [4.3, 5.8, 7.0], "r²SCAN+rVV10": [4.1, 5.7, 6.8], "optB88-vdW": [4.6, 6.1, 7.2], "RPBE": [3.7, 5.3, 6.5], "range": [0.9, 0.8, 0.7], "range_without_RPBE": [0.5, 0.4, 0.4]}}, "backward": {"rev-vdW-DF2_zero_point_change_to_the_top_eV": -0.01, "rev-vdW-DF2_prefactor_over_the_top_at_300_°C_per_s": "6.2e+12", "log10_rate_constant_per_s": {"rev-vdW-DF2": [2.0, 3.9, 5.2], "r²SCAN+rVV10": [1.4, 3.4, 4.8], "optB88-vdW": [1.6, 3.6, 5.0], "RPBE": [2.4, 4.2, 5.5], "range": [1.0, 0.8, 0.7], "range_without_RPBE": [0.6, 0.5, 0.4]}}}, "in_rev-vdW-DF2": {"apart": {"CH2CH*": "C to 2 Al and 1 Ti; C to 1 Al and 1 Ti", "CH2*": "C to 2 Al and 1 Ti", "CH*": "C to 3 Al and 1 Ti"}, "along_the_path": {"before": {"eV_against_the_top_on_the_structures_mesh": -0.89, "parting_C1–C3_Å": 1.5, "bonded": "C to 2 Al and 1 Ti; C to 1 Al and 1 Ti"}, "top": {"eV_against_the_top_on_the_structures_mesh": 0.0, "parting_C1–C3_Å": 2.15, "bonded": "C to 2 Al and 1 Ti (×2)"}, "after": {"eV_against_the_top_on_the_structures_mesh": -1.08, "parting_C1–C3_Å": 3.46, "bonded": "C to 2 Al and 1 Ti; C to 2 Al"}}, "at_the_top": {"bonds_to_the_slab_Å": {"C1–Al(s)": [2.0, 2.0], "C1–Ti(s)": [2.13], "C3–Al(s)": [2.11, 2.11], "C3–Ti(s)": [2.32]}, "own_bonds_Å": {"C1–H2": 1.1, "C3–H4": 1.11, "C3–H5": 1.11}, "bader_charge_e": -2.73, "bader_charges_e": {"C1": -1.62, "H2": 0.04, "C3": -1.21, "H4": 0.03, "H5": 0.03}, "work_function_eV": {"clean": 4.3, "with_it": 4.04}, "d_band_centre_of_the_bonded_atoms_when_clean_eV": 1.23, "largest_move_of_a_slab_atom_Å": 0.23, "wavenumbers_cm-1": "375i 264 289 389 453 460 481 579 623 809 827 1336 2852 2869 2983", "structure_Å": "C1 0.00 0.00 0.78; H2 0.00 -0.04 1.88; C3 0.00 2.14 1.01; H4 0.86 2.12 1.71; H5 -0.86 2.12 1.71; Ti(s) 0.00 1.08 -1.06; Al(s) -1.49 -1.13 0.06; Al(s) 1.48 -1.13 0.06; Al(s) 1.38 3.37 -0.01; Al(s) -1.38 3.37 -0.01"}}, "run_times": ["a search for a fragment's poses with the learned potential PET-MAD (89 atoms): 133 s on 16 vCPUs (Intel Xeon).", "a search for a step's saddles with the learned potential PET-MAD (89 atoms): 711 s on 16 vCPUs (AMD EPYC).", "rev-vdW-DF2 search for a saddle and its ends in our DFT code, with the learned potential PET-MAD choosing the steps (89 atoms): 1,199 s on 16 vCPUs (Intel Xeon).", "rev-vdW-DF2 relaxation of a slab in our DFT code (84 atoms): 22 s on 16 vCPUs (AMD EPYC).", "rev-vdW-DF2 single point on a slab in our DFT code, with a search for lower electronic states, 3 runs (84 to 89 atoms): 16 to 228 s each on 16 vCPUs (AMD EPYC).", "r²SCAN+rVV10 single point on a slab in our DFT code, with a search for lower electronic states, 2 runs (84 to 89 atoms): 87 to 348 s each on 16 vCPUs (AMD EPYC, Intel Xeon).", "optB88-vdW single point on a slab in our DFT code, with a search for lower electronic states, 2 runs (84 to 89 atoms): 23 to 49 s each on 16 vCPUs (AMD EPYC, Intel Xeon).", "RPBE single point on a slab in our DFT code, with a search for lower electronic states, 2 runs (84 to 89 atoms): 21 to 43 s each on 16 vCPUs (AMD EPYC, Intel Xeon).", "searches for saddles and their ends with a learned potential, and not DFT (89 atoms): 5 s on one shared H100.", "rev-vdW-DF2 force constants of an adsorbate by finite differences in our DFT code (89 atoms): 552 s on 16 vCPUs (Intel Xeon)."]}